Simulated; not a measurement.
{"fragment": "Pt(CH2CHCH2)2", "formula": "PtC6H10", "covered_by": "I*, 9 in the cell, or 5.7 a nm²", "face": "PtSi(011)", "about": "Part of a network of reactions for the thermal atomic layer deposition of PtSi on itself. The slab was cut from the crystal at rev-vdW-DF2's lattice (a = 5.657, b = 3.626, c = 5.967 Å), and is 8.2 Å thick, with its lowest 50% of atoms held and Si outermost. In rev-vdW-DF2 it had the lowest surface energy of 37 endings of 9 low-index faces that aren't polar, each in its smallest cell, at chemical potentials midway between those of the film's equilibria with its two neighbouring solids. In rev-vdW-DF2's tests of this slab with Cl, CO and an adatom, a finer k-mesh than the energies' moved an energy of adsorption by up to 0.02 eV (1.4%), and more held layers by 0.11 eV (9.7%), where the percentages are of those energies' mean size.", "method": "Plane-wave PAW DFT in our DFT code. rev-vdW-DF2 made the structures and vibrations, from starts that learned potentials proposed, and r²SCAN+rVV10, optB88-vdW and RPBE are single points on those structures. optB88-vdW is close kin to rev-vdW-DF2, so their agreement shows little. RPBE has no dispersion, so it binds large fragments too weakly, to the slab and to each other. A star marks what is adsorbed. Energies are electronic, with no zero-point energy unless they say so. PET-MAD ran with D3 dispersion. The slab is Pt48Si48, with its lowest 48 atoms held, in a cell of 1.58 nm² by 27.5 Å, with a dipole correction. Its k-mesh is 2×2 shifted for structures and 2×2 shifted for energies, which are extrapolated from a Gaussian smearing of 0.2 eV. Each energy had a search for lower electronic states. rev-vdW-DF2's also tested for a magnet, and the other methods have spin only where it found one. In a bond or a structure the slab's atoms are marked (s) and the layer's (l), and z is from the slab's highest atom under the layer alone. Atoms count as bonded within 1.22 times the sum of their covalent radii plus 0.1 Å, and hollows of different stacking aren't told apart. Wavenumbers are with the slab held still, so by the reduced mass the stretch of a bond to one of its atoms is too low, by up to about half where that atom is much the lighter. The layer is held still too, so the stretch of a heavy atom's bond to one of its light atoms can be several times too low. The layer's copies are spectators, and whatever the equation names is added to them. Every structure has that same count, which stay whole on the slab but are arranged anew, and its energy is taken against the layer alone, as its own search arranged it, which needn't be the lowest way. What is added can squeeze the spectators into the rest of a small cell, which can cost more than on a wide face at this coverage. Only a metal atom that is added, bare or in a complex, may bond to spectators, and not if one of its ligands is their like. Any other bond to one counts as another species, and so as another step. Whether such a layer would form, or last at a process's temperature, isn't tested here.", "the_layer_alone_in_rev-vdW-DF2": {"copies_by_their_bonds": {"I to 1 Si": 8, "I to 2 Pt and 1 Si": 1}, "it_rebuilds_the_face": "It moves atoms of the slab by up to about 0.9 Å."}, "known_errors": ["Against 9 binding energies of H, O and small molecules on Ru, Rh and Ir, derived from measurements, the mean absolute error was 0.33 eV (29% of the mean size) in rev-vdW-DF2, 0.49 (43%) in r²SCAN+rVV10, 0.33 (29%) in optB88-vdW and 0.29 (25%) in RPBE. In rev-vdW-DF2, all of them were too strong. RPBE's error is mostly that of NH₃ and two alkanes, which it binds too weakly or not at all. In rev-vdW-DF2, 7 differences between them of over 0.2 eV (0.61 on average) were 25% off, and 100% had the right sign. So rev-vdW-DF2 missed our pass mark (0.2 eV and 25%, with differences under 50% off and 85% right in sign). Trends between faces are barely tested. No measured case had a halogen, a precursor or a large ligand, or was on Mo or a compound.", "In all 26 whole reactions that were checked against tabulated enthalpies (of metal halides, carbonyls and RuO₄), all four methods put the way from the gaseous precursor to the film too far uphill, by a mean 1.6 to 1.9 eV a molecule (47% to 57% of the mean size). Their spread doesn't show this error, and how it's shared among the steps is unknown.", "That check is of clean faces. Among spectators only two values were checked, water's binding among O on Ru and CO's barrier to burning among O on Rh (with 0.44 of a layer, against the measured 0.5), and the mean absolute error was 0.18 eV (20% of the mean size) in rev-vdW-DF2, 0.33 (37%) in r²SCAN+rVV10, 0.18 (21%) in optB88-vdW and 0.27 (30%) in RPBE. These are too few for a pass.", "A lower arrangement may exist. A fragment that is no step's reactant has seldom had such a start.", "Of 161 random states and tops on covered faces, a search twice as long from another seed found one lower by over 0.1 eV for 29 (18%), by 1.12 eV at most, and only a higher one for 25. It found one for 1 of the 2 that had none.", "In 14 random cases with no spin in the narrower cells, VASP's r²SCAN+rVV10 gave the saddles' heights over their two ends within 0.008 eV of this program's on average (1.0% of their mean size), and 0.04 eV at worst."], "search": "The learned potential PET-MAD relaxed 112 starts, and then 64 changes to the lowest. The starts brought the free molecule down onto the layer or into a hole in it, or took its poses from the clean face, so a lower form may lie behind a barrier. Some were set aside, as two spectators came within bonding distance (4 starts); one of the slab's atoms left its site (3 starts); it broke up (2 starts). Another learned potential relaxed the lowest again. DFT relaxed 6 of the proposed structures.", "reaction": "Pt(CH2CHCH2)2(g) → Pt(CH2CHCH2)2*", "its_energy_eV": {"covered": {"rev-vdW-DF2": -0.72, "r²SCAN+rVV10": -0.83, "optB88-vdW": -0.72, "RPBE": 2.56, "range": "3.39 eV, 281% of their mean size (0.11 eV without RPBE)", "signs": "differ, but only by RPBE's"}, "clean": {"rev-vdW-DF2": -3.88, "r²SCAN+rVV10": -4.45, "optB88-vdW": -3.94, "RPBE": -2.41}}, "rise_from_the_clean_face_eV": {"rev-vdW-DF2": 3.16, "r²SCAN+rVV10": 3.63, "optB88-vdW": 3.22, "RPBE": 4.97, "range": "1.81 eV, 48% of their mean size (0.47 eV without RPBE)", "signs": "agree"}, "entrance": {"about": "A rough estimate of what it costs to get through the layer. PET-MAD pressed the molecule through the layer onto the slab and lifted it off in several ways, and DFT relaxed only the highest point of the lowest one or two, with the height of its centre held and springs that keep its bonds from stretching far, which can raise it. A point whose layer then moved by over 0.8 Å is passed over, so the easiest way in may be lower. It lay 2.9 Å from the slab. That is no saddle, it includes any rearranging of the layer, and the factor has no entropy. The layer moved by up to 0.5 Å in that relaxation, so a point further in may lie higher.", "above_the_free_molecule_eV": {"optB88-vdW": 0.88, "RPBE": 2.94, "signs": "agree"}, "°C": [200, 300, 400], "log10_Boltzmann_factor": {"rev-vdW-DF2": [-10.6, -8.7, -7.4], "r²SCAN+rVV10": [-10.5, -8.7, -7.4], "optB88-vdW": [-9.4, -7.7, -6.6], "RPBE": [-31.3, -25.8, -22.0], "range": [21.9, 18.1, 15.4], "range_without_RPBE": [1.2, 1.0, 0.8]}}, "in_rev-vdW-DF2": {"bonded": "Pt to 2 Pt and 1 Si; C to 1 Si (×2); Pt to a spectator's I", "bonded_on_the_clean_face": "Pt to 2 Pt and 1 Si; C to 1 Si (×2)", "bonds_to_the_slab_Å": {"Pt1–Si(s)": [2.35], "Pt1–Pt(s)": [2.85, 3.08], "C7–Si(s)": [1.92], "C10–Si(s)": [1.9]}, "own_bonds_Å": {"Pt1–C2": 2.19, "Pt1–C5": 2.32, "C2–C5": 1.4, "C5–C7": 1.49, "Pt1–C13": 2.37, "C10–C13": 1.5, "Pt1–C15": 2.23, "C13–C15": 1.39}, "bader_charge_e": -1.39, "bader_charges_e": {"Pt1": -0.23, "C2": -0.07, "C5": -0.07, "C7": -0.63, "C10": -0.66, "C13": -0.07, "C15": -0.08}, "work_function_eV": {"the_layer_alone": 4.97, "with_it": 4.71}, "to_the_nearest_spectators_Å": ["Pt1–I(l) 3.09", "H14–I(l) 2.55", "H6–I(l) 2.68", "H9–I(l) 3.01"], "structure_Å": "Pt1 0.00 0.00 1.18; C2 -1.22 -0.27 2.98; H3 -0.82 -1.11 3.56; H4 -1.24 0.69 3.50; C5 -2.13 -0.51 1.95; H6 -2.79 0.32 1.68; C7 -2.62 -1.84 1.50; H8 -3.71 -1.89 1.67; H9 -2.14 -2.67 2.02; C10 3.29 -1.05 1.38; H11 3.04 -1.94 1.97; H12 4.28 -0.69 1.73; C13 2.33 0.09 1.61; H14 2.59 1.00 1.07; C15 1.55 0.24 2.75; H16 1.33 1.25 3.12; H17 1.51 -0.56 3.49; Pt(s) -0.50 -0.82 -1.51; Pt(s) 1.04 1.64 -1.21; Si(s) -1.26 1.43 -0.21; Si(s) -2.47 -1.97 -0.40; Si(s) 3.62 -1.53 -0.43; I(l) 0.50 -3.05 1.26; I(l) 4.42 2.75 1.30; I(l) -2.59 2.98 1.40; I(l) -3.25 -5.33 1.14"}, "doubts": ["Some of these results are doubtful; see the notes after them."], "notes_on_the_results": {"doubts": ["Pt(CH2CHCH2)2*, with the layer, moves an atom of the slab by about 0.76 Å, so it doesn't simply lie on the face as that was cut.", "In rev-vdW-DF2 2 of 6 starts of Pt(CH2CHCH2)2* didn't stay as they were. The lowest of those became Pt(CH2CHCH2)* + CH2CHCH2*, 0.05 eV below the given state, which may be short-lived."]}, "run_times": ["a search for a fragment's layers with the learned potential PET-MAD (116 atoms): 3,617 s on 16 vCPUs (AMD EPYC).", "anneals by molecular dynamics, and relaxations with a learned potential, and not DFT (105 atoms): 71 s on one shared H100.", "relaxations with a learned potential, and not DFT, 2 runs (105 to 122 atoms): 2 s each on one shared H100.", "rev-vdW-DF2 relaxation of a slab in our DFT code, 11 runs (105 to 122 atoms): 130 to 1,134 s each on 16 vCPUs (AMD EPYC, Intel Xeon).", "rev-vdW-DF2 single point on a slab in our DFT code, with a search for lower electronic states, 5 runs (105 to 122 atoms): 48 to 773 s each on 16 vCPUs (AMD EPYC, Intel Xeon).", "a search for a fragment's poses with the learned potential PET-MAD (113 atoms): 1,345 s on 16 vCPUs (AMD EPYC).", "a search for a fragment's poses among spectators with the learned potential PET-MAD (122 atoms): 2,388 s on 16 vCPUs (Intel Xeon).", "r²SCAN+rVV10 single point on a slab in our DFT code, with a search for lower electronic states, 3 runs (105 to 122 atoms): 158 to 185 s each on 16 vCPUs (AMD EPYC).", "optB88-vdW single point on a slab in our DFT code, with a search for lower electronic states, 3 runs (105 to 122 atoms): 52 to 71 s each on 16 vCPUs (AMD EPYC).", "RPBE single point on a slab in our DFT code, with a search for lower electronic states, 3 runs (105 to 122 atoms): 36 to 64 s each on 16 vCPUs (AMD EPYC, Intel Xeon).", "rev-vdW-DF2 force constants of an adsorbate by finite differences in our DFT code, 3 runs (122 atoms): 1,352 to 2,969 s each on 16 vCPUs (AMD EPYC, Intel Xeon).", "rev-vdW-DF2 relaxation with a molecule's height held in our DFT code, with the learned potential PET-MAD choosing the steps, 2 runs (122 atoms): 309 to 1,225 s each on 16 vCPUs (AMD EPYC)."]}